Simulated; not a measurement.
{"formula": "Sr2Pd2Bi", "space_group": "Immm", "property": "optical response and colour of a metal", "method": {"name": "r²SCAN+rVV10", "program": "dft", "known_error": "In our tests on 21 metals, its reflectance near 633 nm missed the measured one by 4 percentage points in the median, but by 19 to 28 in copper, TiN and AuAl₂, and in an earlier test by 38 in VN."}, "notes": ["The spectrum is that of independent particles, without local fields or spin–orbit coupling. The free electrons' damping isn't calculated, but taken as 0.1 eV. The transitions between bands are smeared by 0.1 eV, and their lifetimes, which would smooth peaks and dips, are left out.", "A reflectance is a flat surface's at normal incidence, and the colour is that of its mirror reflection in daylight. They and ε are means over polarisations. The film is free-standing and has that mean ε, and the sunlight is AM1.5G. The sphere is far smaller than the wavelength, and a value for a range is a mean over photon energy. The dip is the lowest clear local minimum from 390 to 750 nm, and its place is only rough.", "The lowest plasmon is taken as the first energy at which ε₁ rises through zero with an ε₂ under 2, or under 5 if that zero is sharp. The strongest peak of energy loss can lie far higher."], "values": {"unscreened_plasma_energy_of_free_electrons_eV": 3.66, "least_unscreened_plasma_energy_over_polarisations_eV": 0.65, "polarisation_of_plasmon_and_onset": "along a", "lowest_plasmon_eV": 1.55, "interband_onset_eV": null, "width_of_clear_window_above_plasmon_eV": 0.0, "reflectance_percent": {"450 nm": 42, "550 nm": 52, "633 nm": 46, "650 nm": 45}, "permittivity_at_633_nm": {"ε1": 6.5, "ε2": 17}, "dip_in_reflectance": {"wavelength_nm": 390, "reflectance_percent": 36}, "interband_ε2": {"0.5 eV": 10, "0.75 eV": 6.5, "1 eV": 10, "1.25 eV": 13, "1.5 eV": 14, "2 eV": 17, "3 eV": 7.7, "5 eV": 5.1}, "colour_CIELAB": {"L*": 76, "a*": -5, "b*": 9, "C*": 10}, "sunlight_absorbed_by_an_opaque_piece_percent": 51, "daylight_through_a_10_nm_film_percent": 28, "width_of_hyperbolic_range_eV": 1.04, "absorption_of_a_small_sphere_in_water_um2_per_um3": {"400 to 700 nm": 19, "700 to 1350 nm": 7.7}, "mean_interband_ε2_from_800_to_2500_nm": 11}, "structure": {"cell": {"a": 4.678, "b": 6.075, "c": 9.053}, "sites": [["Sr", "4i", 0, 0, 0.2962], ["Pd", "4g", 0, 0.2768, 0], ["Bi", "2b", 0, 0.5, 0.5]], "relaxed_in": "r²SCAN+rVV10", "starting_structure": "a calculated one from the Alexandria database"}, "ground_state": {"method": "r²SCAN+rVV10", "program": "dft", "energy_above_hull_meV_per_atom": 58, "magnetic_order": "none"}, "notes_on_the_results": {"notes": ["The free electrons' plasma energy is 3.66 eV (5.4 along a, 3.3 along b and 0.7 along c). The plasmon is given for light polarised along a, where the crystal conducts best. With the transitions between bands, the lowest plasmon lies at 1.55 eV, where that polarisation's ε₁ rises through zero and ε₂, with the free electrons' part, is 3.9. With such a loss a zero counts only if its width is under a fifth of its energy, and this one's width is 0.27 eV, which depends on the assumed damping. By axis, the lowest plasmons are: 1.55 eV along a, none under 8 eV (a zero at 0.66 eV is too damped) along b and none under 8 eV (a zero at 0.11 eV is too damped) along c.", "Up to 8 eV, the mean ε₂ of the transitions between bands has a local peak of 19 at 2.1 eV. For light polarised along a, the ε₂ of the transitions between bands is already over 1 at 0.3 eV, the lowest energy that is looked at, so no onset is given. It is over 1 at the plasmon, so no clear window, in which it would stay under 1, opens there.", "At 633 nm, by axis, ε is 9.1 + 12i along a, 3.6 + 20i along b and 6.9 + 19i along c. Depending on the polarisation, it reflects 39% along a, 51% along b and 49% along c, a contrast of 12 points.", "Between 0.5 and 5 eV, a small sphere of it in water absorbs with its most prominent peak at 1.45 eV, where its cross-section for each volume is 15 μm² per μm³ and ε is −2.8 + 4.2i for the polarisation that absorbs most. By 5 eV that cross-section has risen further, to 85. The sphere's plasmon needs ε₁ near −3.5 and a small ε₂.", "From 0.3 eV, the lowest energy that is looked at, to 1.34 eV the crystal is hyperbolic: ε₁ is negative for one polarisation and positive for another, and in both larger in size than ε₂. The loss matters least at 0.76 eV, where ε is −44 + 14i along a, 6.7 + 12i along b and 20 + 2.7i along c. Its upper end is set by the positive ε₁, and just beyond it ε is 19 + 19i along c."]}, "run_times": {"this_property": ["r²SCAN+rVV10 single point with independent-particle optics (5 atoms, 576 k-points, 288-point k-mesh for the optics, 92 bands, k·p interpolation between the k-points): 63 s on 4 vCPUs (AMD EPYC)."]}}